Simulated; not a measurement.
{"material": "amorphous Si₂N₂O", "defect": "electrons trapped by the film itself, singly and as a closed-shell pair", "method": "These results are calculated by density functional theory, in the hybrid HSE06 unless a key names another functional. The film is modelled by 6 periodic cells, with no surface, which were chosen from 32 for a low energy, a wide gap and few dangling bonds. First the learned potential PET-MAD-S 1.6 quenched 1 from the melt at about 60 K/ps, with springs to keep hot anions from pairing; learned NEP potentials quenched 5 from the melt at about 4 K/ps and a chosen density, with springs against gas molecules, and the learned PET-MAD-S 1.6 annealed those. r²SCAN then aged each by keeping whichever of over 100 local disturbances lowered it, and r²SCAN+rVV10 relaxed it to zero stress. Plain r²SCAN then relaxed its atoms once more. Each site is one cell, with the deepest trap that was found in it at each charge. A pair can lie elsewhere than a single carrier, or switch several bonds, so U needn't be one trap's. Our plane-wave PAW DFT code relaxed each charge at fixed volume and spin, first in r²SCAN (500 eV) from distorted starts and from the neighbouring charges' structures, and then in HSE06 (450 eV) from the best of those, at the k-point (¼, ¼, ¼), with Γ too for the band edges. Spin–orbit coupling and zero-point motion are left out. Charged cells have Kumagai and Oba's correction, and vertical levels that of Gake et al., both in our own code, with the film's dielectric constants from perturbation theory in r²SCAN, at Γ in one to three of its cells.", "known_error": "In our tests, mostly on vacancies, H and main-group guests in oxides and nitrides, a site's thermodynamic level in HSE06 moved by 0.05 eV in VASP at the same structures (root mean square), by 0.2 in a cell four times as large, and by 0.2 with 60% more starts, which moved a mean of six sites by 0.1. Most hardly moved, and a few by 1 eV or more. Those starts moved HSE06's vertical levels by 0.4 eV, and formation energies in both HSE06 and r²SCAN by 0.2, apart from two sites in Si₃N₄. Where we compared them, HSE06's gaps of such cells lay from about 1.5 eV under measured ones (SiO₂ and AlN) to about 1 over (Nb₂O₅), so whether a level near an edge is in a real film's gap isn't settled.", "check_against_measurements": "We found no measured level of an identified defect in an amorphous nitride. In HSE06, eleven vertical levels in amorphous oxides were 0.9 eV from measured absorption, photoemission and detrapping energies (root mean square), which misses our bar of 0.6, though an absorption also has the attraction that these leave out. The error in a change was 1.2 eV, against 2.1 for predicting none. HSE06's thermodynamic levels in two silicate glasses failed against redox potentials in melts: under 80% of pairs were in order, and changes were worse than predicting none. A melt compensates each charge and these cells don't, and the errors follow the defect's charge, by about 1 eV for each unit.", "definitions": "A level is the Fermi level at which two relaxed charges are equal in energy, whatever barrier lies between them. A vertical level keeps the atoms of its first charge, and has no attraction between electron and hole. Each method's edges are its own highest filled and lowest empty levels of the same cell with nothing added. They can be tail states, and they and the film's own traps can lie on the miscoordinated atoms that a fast quench leaves. U is the level at which a charge gains an electron less that at which it loses one. A carrier counts as spread if under about half of it lies in a sphere of 15 atoms' volume. So small a cell can't hold a shallow, hydrogen-like state. A state with no unpaired electron is spin-restricted. Each method has its own state of each charge, which is the lowest that it found, except that one with a spread carrier has to be 0.7 eV lower to count. Charges that weren't tried can be lower, as the film itself can trap further carriers. A bond is any contact within 0.45 Å of the covalent radii's sum that no third atom bridges at over 80°.", "charges_tried": ["0", "−1", "−2"], "sites": 6, "levels": [{"charges": "0/−1", "above_valence_edge_in_hse06_ev": {"mean": 3.75, "standard_deviation": 0.5, "sites": 6}, "below_conduction_edge_in_hse06_ev": {"mean": 0.93, "standard_deviation": 0.4, "sites": 6}, "above_valence_edge_by_site_in_hse06_ev": [4.32, 3.55, 3.57, 4.1, 4.03, 2.94], "above_valence_edge_in_r2scan_ev": {"mean": 3.01, "standard_deviation": 0.52, "sites": 6}}, {"charges": "−1/−2", "above_valence_edge_in_hse06_ev": {"mean": 3.22, "standard_deviation": 0.48, "sites": 6}, "below_conduction_edge_in_hse06_ev": {"mean": 1.46, "standard_deviation": 0.34, "sites": 6}, "above_valence_edge_by_site_in_hse06_ev": [3.79, 3.49, 2.51, 2.88, 3.09, 3.58], "above_valence_edge_in_r2scan_ev": {"mean": 2.64, "standard_deviation": 0.48, "sites": 6}}, {"charges": "0/−2", "above_valence_edge_in_hse06_ev": {"mean": 3.49, "standard_deviation": 0.34, "sites": 6}, "below_conduction_edge_in_hse06_ev": {"mean": 1.2, "standard_deviation": 0.11, "sites": 6}, "above_valence_edge_by_site_in_hse06_ev": [4.05, 3.52, 3.04, 3.49, 3.56, 3.26], "above_valence_edge_in_r2scan_ev": {"mean": 2.83, "standard_deviation": 0.34, "sites": 6}}], "vertical_levels": [{"from_charge": "−1", "to_charge": "0", "above_valence_edge_in_hse06_ev": {"mean": 1.71, "standard_deviation": 0.73, "sites": 6}, "below_conduction_edge_in_hse06_ev": {"mean": 2.98, "standard_deviation": 0.65, "sites": 6}, "above_valence_edge_by_site_in_hse06_ev": [2.68, 0.69, 1.91, 2.12, 1.8, 1.04]}, {"from_charge": "−1", "to_charge": "−2", "above_valence_edge_in_hse06_ev": {"mean": 5.33, "standard_deviation": 0.49, "sites": 6}, "below_conduction_edge_in_hse06_ev": {"mean": -0.64, "standard_deviation": 0.42, "sites": 6}, "above_valence_edge_by_site_in_hse06_ev": [6.11, 4.68, 5.43, 5.54, 5.19, 5.02], "notes_on_hse06": ["At all 6 sites it lies within the conduction band."]}, {"from_charge": "−2", "to_charge": "−1", "above_valence_edge_in_hse06_ev": {"mean": 1.53, "standard_deviation": 0.66, "sites": 6}, "below_conduction_edge_in_hse06_ev": {"mean": 3.16, "standard_deviation": 0.65, "sites": 6}, "above_valence_edge_by_site_in_hse06_ev": [1.39, 2.36, 0.59, 1.11, 1.57, 2.17]}], "u_by_charge_in_hse06_ev": {"−1": {"mean": -0.53, "standard_deviation": 0.71, "sites": 6}}, "states_in_hse06": [{"charge": "0", "sites_where_it_is_the_lowest_of_the_charges_tried_somewhere_in_the_gap": 6, "sites_by_unpaired_electrons": {"0": 6}}, {"charge": "−1", "sites_by_where_its_carriers_lie": {"bound": 6}, "sites_where_it_is_the_lowest_of_the_charges_tried_somewhere_in_the_gap": 1, "sites_by_unpaired_electrons": {"1": 6}, "sites_by_element_with_most_spin": {"Si": 6}}, {"charge": "−2", "sites_by_where_its_carriers_lie": {"bound": 6}, "sites_where_it_is_the_lowest_of_the_charges_tried_somewhere_in_the_gap": 6, "sites_by_unpaired_electrons": {"0": 6}}], "film": {"cells": 6, "atoms_in_a_cell": {"N": 44, "O": 22, "Si": 44}, "atoms_of_all_its_cells_by_number_of_bonds_in_r2scan": {"N": {"2": 3, "3": 257, "4": 4}, "O": {"2": 128, "3": 4}, "Si": {"4": 259, "5": 5}}, "density_in_r2scan_rvv10_g_per_cm3": 2.84, "static_dielectric_constant_in_r2scan": 6.31, "electronic_dielectric_constant_in_r2scan": 3.33, "gap_in_hse06_ev": 4.68, "gap_in_r2scan_ev": 3.73}, "run_times": ["a batch of r²SCAN relaxations in our DFT code, 59 runs (110 atoms): 11 to 694 s each on 16 vCPUs (AMD EPYC).", "a batch of r²SCAN single points in our DFT code, 6 runs (110 atoms): 8 to 13 s each on 16 vCPUs (AMD EPYC).", "a batch of HSE06 relaxations in our DFT code, 24 runs (110 atoms): 58 to 1,863 s each on 16 vCPUs (AMD EPYC).", "a batch of HSE06 single points in our DFT code, 12 runs (110 atoms): 23 to 398 s each on 16 vCPUs (AMD EPYC)."]}